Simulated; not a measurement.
{"material": "amorphous SiO₂/largely crystalline HfO₂ with an oxide layer of 75% Rb and 25% Mg", "family": "dipole layers between amorphous silica and largely crystalline hafnia", "design": {"dopant": "Rb", "codopant": "Mg", "share": 25}, "added_cations_1e14_per_cm2": {"Mg": 1.81, "Rb": 5.44}, "method": "Learned potentials made this structure. NEP89 quenched the two films, and PET-MAD relaxed them, and then, with every mass set to 25 u, melted the middle of the stack at 5000 K, held it at 3200 K for 4.5 ps, cooled it to 1400 K in 9 ps and then to 100 K, and relaxed it. r²SCAN at 500 eV (PAW, Γ point, dipole correction) then relaxed it for up to 12 steps, towards 0.12 eV/Å. Atoms tagged 0 stayed where the potentials put them, and those tagged 2 moved as one body. The undoped stacks' and crystalline oxides' values were calculated beforehand in the DFT code, with the same PAW files. A threshold shift is the vacuum step of a blank, which is the same stack with a layer of HfO₂, less this stack's.", "check_against_measurements": "This method missed its check: for six elements, differences between mean shifts were 0.32 V off, where 0.25 was allowed and predicting no change gives 0.44. That supports a large change's direction, and not its size. The other quantities are unchecked. No measured shift was compared for Rb.", "limits": "There is no silicon channel, gate metal or fixed charge, and the layer was put at the interface by hand. The potentials have no explicit long-range electrostatics. PET-MAD's energies favour large dipoles more than r²SCAN's do, so it probably exaggerates differences between layers. The slab's free faces can set its gap. The melt's height is fixed by an assumed volume for each oxide, which the added thickness mostly repeats.", "note": "This is one small glass. Its step scatters from glass to glass by 0.6 to 1.2 V, depending on the layer, so only the mean of many is a prediction. A state's shares are as the DFT code divides it among the atoms, and another division would give other shares.", "zero_of_the_shifts": "The blank only adds HfO₂ to HfO₂, which should shift nothing, yet its vacuum step lies 0.26 ± 0.05 V from that of the stack with no layer, for an unknown cause. So the zero of these shifts is unsure by about that much, and those from the blank were mostly more negative than the measured ones.", "threshold_shift_of_all_cells_V": {"mean": -1.719, "standard_error": 0.12, "cells": 122, "mean_from_the_stack_with_no_layer": -1.463}, "r2SCAN": {"vacuum_step_hafnia_less_silica_eV": -0.561, "slab_gap_eV": 3.968, "highest_filled_state_shares": {"Si": 0.05, "O": 0.94, "Hf": 0.0, "Rb": 0.0, "Mg": 0.0}, "lowest_empty_state_shares": {"Si": 0.05, "O": 0.52, "Hf": 0.31, "Rb": 0.06, "Mg": 0.05}, "threshold_shift_V": -1.414, "largest_force_left_eV_per_angstrom": 0.259, "dopants": {"Mg": {"effective_coordination_number": 3.86, "oxygen_bond_angstrom": 1.982, "share_of_its_oxygens_on_Si": 0.88, "share_of_its_oxygens_on_Hf": 0.5}, "Rb": {"effective_coordination_number": 5.54, "oxygen_bond_angstrom": 2.944, "share_of_its_oxygens_on_Si": 0.83, "share_of_its_oxygens_on_Hf": 0.3}}, "Si_O_Si_bridges": 40, "oxygens_on_one_Si": 16, "O_O_bonds": 0}, "structure_from_the_learned_potentials": {"cell_angstrom": [10.5, 10.5, 29.0], "elements": "Si Si O O O Si O Si Si O O Si O O Si O O O O O O Si O O Si Si Si Si O O O Si O O O O Si O Si O O O O O Si O O O Si O O Si O Si O O Si O O O Si O Si O O O O O Si O Si O O O O Hf O Hf O Hf O O Hf O Hf Hf O O Hf O O O Hf O Hf O Hf O O O Hf O Hf O Hf Hf O Hf O O O O O O O O O O O O Hf O O O O Hf Hf O O Hf O O O Hf Hf Hf O Hf O O Hf O O O O Rb Rb O O Rb O O Mg Rb Rb Mg Rb", "tags": "0110110001000111101101101011110110011101111111001001001110100000110001002121111122221222211212122111112211122121112121212212121212222122211122111111111111111", "positions_angstrom": [[5.265, 9.789, 6.154], [7.59, 5.715, 9.172], [9.422, 3.014, 16.468], [4.364, 3.748, 6.559], [8.557, 5.053, 10.294], [0.179, 4.134, 16.49], [2.082, 4.79, 7.209], [4.171, 7.804, 8.167], [0.012, 1.104, 6.881], [3.742, 9.518, 11.771], [4.382, 6.175, 7.887], [0.307, 8.926, 5.889], [2.952, 1.602, 7.364], [1.748, 0.677, 12.066], [5.042, 9.011, 10.83], [7.203, 9.558, 15.184], [5.842, 3.261, 12.993], [5.263, 8.869, 7.531], [1.803, 0.495, 15.879], [5.812, 8.089, 11.982], [6.665, 4.502, 8.68], [6.956, 7.009, 11.636], [1.794, 2.922, 9.094], [0.81, 10.486, 5.992], [0.59, 10.119, 12.559], [8.231, 9.89, 6.126], [5.259, 4.65, 12.32], [9.817, 7.74, 11.011], [4.964, 4.33, 10.689], [1.493, 8.318, 16.177], [0.596, 0.721, 8.379], [7.342, 8.6, 16.414], [9.99, 10.172, 15.552], [3.448, 6.298, 5.518], [4.139, 8.991, 5.228], [9.23, 8.407, 9.67], [3.206, 0.484, 11.36], [6.771, 0.843, 12.926], [2.056, 1.378, 8.697], [0.199, 3.902, 11.427], [0.174, 6.425, 10.618], [1.31, 9.329, 13.802], [6.777, 6.824, 10.029], [7.588, 4.779, 18.123], [10.185, 4.838, 10.3], [4.273, 1.579, 11.898], [1.498, 8.148, 5.098], [10.365, 4.466, 8.686], [1.056, 9.648, 15.377], [6.758, 9.815, 5.468], [2.825, 8.132, 7.309], [5.854, 3.428, 9.637], [8.307, 6.558, 7.979], [2.994, 7.885, 5.701], [4.194, 8.032, 9.761], [2.889, 0.553, 9.776], [5.914, 1.87, 12.098], [8.932, 0.849, 6.518], [5.868, 10.193, 10.275], [9.318, 9.075, 5.2], [3.603, 5.219, 6.779], [0.397, 2.699, 6.77], [4.455, 2.186, 7.165], [5.073, 0.924, 6.328], [6.631, 2.445, 10.701], [4.044, 5.178, 13.139], [5.297, 2.321, 8.564], [10.45, 8.149, 7.308], [1.056, 3.74, 7.879], [8.509, 7.487, 11.981], [9.045, 8.014, 8.137], [8.076, 9.159, 7.559], [2.092, 5.658, 23.842], [3.742, 9.795, 18.15], [9.087, 5.658, 23.839], [9.344, 8.787, 18.454], [9.726, 0.365, 12.805], [3.825, 5.821, 19.698], [0.151, 4.847, 17.976], [7.514, 0.582, 19.663], [9.08, 2.848, 23.898], [2.086, 0.407, 23.848], [0.338, 1.699, 23.476], [0.342, 0.446, 21.892], [8.697, 3.165, 18.632], [9.094, 9.536, 22.379], [9.092, 0.409, 23.85], [0.338, 3.172, 22.09], [3.839, 6.947, 23.474], [8.768, 7.835, 16.617], [7.283, 9.315, 18.029], [5.589, 8.097, 23.901], [7.258, 5.752, 19.789], [5.585, 0.407, 23.835], [0.251, 0.825, 19.895], [7.347, 0.44, 21.892], [2.09, 4.285, 22.371], [9.102, 4.539, 20.224], [2.0, 4.502, 20.189], [0.62, 10.034, 18.222], [3.691, 0.599, 19.739], [2.138, 9.697, 20.218], [9.085, 4.283, 22.372], [7.325, 5.694, 21.892], [0.261, 5.939, 19.734], [2.118, 8.472, 18.513], [0.321, 2.353, 18.557], [5.582, 4.287, 22.375], [2.092, 2.849, 23.899], [5.612, 10.076, 20.046], [2.089, 8.1, 23.9], [0.356, 7.428, 18.219], [8.887, 7.116, 19.631], [5.542, 4.654, 20.28], [7.344, 8.418, 22.089], [9.024, 1.86, 20.311], [5.585, 5.655, 23.853], [9.172, 9.742, 20.242], [3.827, 0.438, 21.887], [0.097, 5.249, 15.359], [5.59, 9.529, 22.371], [5.582, 2.848, 23.899], [2.028, 7.011, 19.978], [3.84, 8.414, 22.082], [5.73, 7.128, 19.737], [3.834, 1.698, 23.468], [0.085, 1.223, 16.808], [3.836, 3.162, 22.074], [3.869, 2.002, 18.394], [7.339, 6.947, 23.476], [0.342, 8.418, 22.079], [0.344, 5.695, 21.887], [7.332, 3.168, 22.08], [2.325, 3.192, 18.554], [0.342, 6.951, 23.47], [2.091, 9.535, 22.373], [3.844, 5.691, 21.89], [5.32, 8.534, 18.428], [3.738, 7.29, 18.176], [3.527, 4.708, 18.126], [7.335, 1.701, 23.47], [9.094, 8.097, 23.902], [2.066, 1.764, 20.147], [8.996, 0.639, 18.046], [6.964, 2.198, 18.794], [2.045, 3.301, 13.421], [8.718, 3.786, 13.312], [5.974, 7.759, 16.632], [0.36, 8.841, 11.552], [5.408, 4.846, 16.156], [1.459, 3.109, 16.477], [6.613, 5.638, 12.422], [0.046, 6.935, 16.303], [8.416, 0.585, 9.97], [2.506, 7.017, 12.175], [8.202, 10.463, 13.879], [4.498, 10.0, 14.733]]}, "structure_after_r2SCAN": {"cell_angstrom": [10.5, 10.5, 29.0], "elements": "Si Si O O O Si O Si Si O O Si O O Si O O O O O O Si O O Si Si Si Si O O O Si O O O O Si O Si O O O O O Si O O O Si O O Si O Si O O Si O O O Si O Si O O O O O Si O Si O O O O Hf O Hf O Hf O O Hf O Hf Hf O O Hf O O O Hf O Hf O Hf O O O Hf O Hf O Hf Hf O Hf O O O O O O O O O O O O Hf O O O O Hf Hf O O Hf O O O Hf Hf Hf O Hf O O Hf O O O O Rb Rb O O Rb O O Mg Rb Rb Mg Rb", "tags": "0110110001000111101101101011110110011101111111001001001110100000110001002121111122221222211212122111112211122121112121212212121212222122211122111111111111111", "positions_angstrom": [[5.265, 9.789, 6.154], [7.586, 5.715, 9.166], [8.901, 2.663, 16.212], [4.364, 3.748, 6.559], [8.544, 5.051, 10.289], [-0.372, 3.782, 16.407], [2.082, 4.79, 7.209], [4.171, 7.804, 8.167], [0.012, 1.104, 6.881], [3.704, 9.496, 11.766], [4.382, 6.175, 7.887], [0.307, 8.926, 5.889], [2.952, 1.602, 7.364], [1.69, 0.618, 12.134], [5.013, 9.022, 10.844], [6.73, 9.58, 15.232], [5.771, 3.219, 12.97], [5.263, 8.869, 7.531], [1.168, 0.152, 16.191], [5.801, 8.087, 11.962], [6.665, 4.502, 8.68], [6.91, 6.977, 11.623], [1.804, 2.926, 9.085], [0.81, 10.486, 5.992], [0.509, 10.082, 12.637], [8.231, 9.89, 6.126], [5.188, 4.602, 12.3], [9.795, 7.707, 11.035], [4.922, 4.31, 10.661], [0.923, 7.948, 16.16], [0.596, 0.721, 8.379], [6.726, 8.476, 16.35], [9.508, 9.704, 15.329], [3.448, 6.298, 5.518], [4.139, 8.991, 5.228], [9.242, 8.376, 9.677], [3.14, 0.456, 11.401], [6.771, 0.832, 12.879], [2.056, 1.378, 8.697], [0.152, 3.835, 11.398], [0.163, 6.392, 10.662], [1.218, 9.301, 13.899], [6.76, 6.816, 10.012], [6.925, 4.281, 17.991], [10.167, 4.819, 10.303], [4.212, 1.558, 11.91], [1.498, 8.148, 5.098], [10.365, 4.466, 8.686], [0.628, 9.351, 15.416], [6.758, 9.815, 5.468], [2.825, 8.132, 7.309], [5.85, 3.425, 9.635], [8.307, 6.558, 7.979], [2.994, 7.885, 5.701], [4.189, 8.036, 9.756], [2.834, 0.56, 9.815], [5.859, 1.822, 12.078], [8.932, 0.849, 6.518], [5.834, 10.212, 10.292], [9.318, 9.075, 5.2], [3.603, 5.219, 6.779], [0.397, 2.699, 6.77], [4.455, 2.186, 7.165], [5.073, 0.924, 6.328], [6.605, 2.44, 10.704], [3.944, 5.092, 13.104], [5.297, 2.321, 8.564], [10.45, 8.149, 7.308], [1.056, 3.74, 7.879], [8.467, 7.453, 11.985], [9.045, 8.014, 8.137], [8.076, 9.159, 7.559], [1.406, 5.16, 23.776], [3.036, 9.335, 18.082], [8.401, 5.16, 23.773], [8.583, 8.068, 18.545], [9.623, 0.301, 12.859], [3.157, 5.356, 19.62], [-0.564, 4.253, 17.976], [6.839, 0.158, 19.616], [8.395, 2.35, 23.832], [1.4, -0.091, 23.782], [-0.348, 1.201, 23.41], [-0.344, -0.052, 21.827], [8.037, 2.654, 18.509], [8.408, 9.039, 22.313], [8.406, -0.089, 23.784], [-0.348, 2.674, 22.024], [3.154, 6.449, 23.409], [8.057, 7.53, 16.534], [6.682, 8.972, 18.039], [4.903, 7.599, 23.836], [6.558, 5.136, 19.716], [4.899, -0.091, 23.769], [-0.331, 0.301, 19.82], [6.661, -0.058, 21.826], [1.404, 3.787, 22.305], [8.408, 3.979, 20.158], [1.337, 4.021, 20.094], [-0.342, 9.461, 18.189], [3.027, 0.13, 19.667], [1.415, 9.251, 20.107], [8.399, 3.785, 22.307], [6.639, 5.196, 21.826], [-0.371, 5.368, 19.672], [1.395, 7.996, 18.407], [-0.257, 1.764, 18.388], [4.896, 3.789, 22.309], [1.406, 2.352, 23.833], [4.918, 9.574, 19.973], [1.404, 7.602, 23.834], [-0.341, 6.838, 18.104], [8.24, 6.51, 19.696], [4.831, 4.16, 20.219], [6.658, 7.92, 22.024], [8.454, 1.327, 20.176], [4.899, 5.157, 23.787], [8.453, 9.273, 20.16], [3.141, -0.06, 21.821], [-0.458, 4.98, 15.358], [4.904, 9.031, 22.305], [4.896, 2.35, 23.833], [1.335, 6.547, 19.881], [3.154, 7.916, 22.016], [5.162, 6.604, 19.504], [3.148, 1.2, 23.402], [-0.77, 0.811, 16.688], [3.15, 2.664, 22.008], [3.241, 1.496, 18.276], [6.653, 6.449, 23.41], [-0.344, 7.92, 22.014], [-0.342, 5.197, 21.822], [6.646, 2.67, 22.014], [1.705, 2.711, 18.423], [-0.344, 6.453, 23.404], [1.405, 9.038, 22.307], [3.158, 5.193, 21.825], [4.652, 8.111, 18.344], [3.076, 6.855, 18.128], [2.918, 4.244, 18.059], [6.649, 1.203, 23.405], [8.408, 7.6, 23.836], [1.439, 1.314, 20.069], [8.044, 0.622, 17.72], [6.236, 1.863, 19.033], [1.825, 3.322, 13.426], [8.592, 3.505, 13.204], [5.305, 7.688, 16.464], [0.317, 8.805, 11.614], [4.784, 4.892, 16.023], [0.977, 2.877, 16.386], [6.528, 5.609, 12.393], [-0.648, 6.708, 16.132], [8.41, 0.567, 10.057], [2.513, 7.072, 12.261], [7.997, 10.24, 13.9], [4.009, 10.877, 15.605]]}, "run_times": ["melt and quench of 2 cells with the learned potential PET-MAD, 64 runs (157 atoms): 2,213 to 6,063 s each on 4 vCPUs (AMD EPYC, Intel Xeon).", "r²SCAN relaxation, 122 runs (157 atoms): 121 to 1,077 s each on 16 vCPUs (AMD EPYC, Intel Xeon).", "HSE06 single point, 4 runs (157 atoms): 434 to 821 s each on 16 vCPUs (AMD EPYC, Intel Xeon)."]}